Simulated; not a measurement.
{"formula": "Ag3ZnIn", "space_group": "P-1", "property": "Bader charges", "method": {"name": "r²SCAN, with Bader's analysis of the density", "program": "our DFT code", "known_error": "In our tests on over 100 crystals, our DFT code's and VASP's mean charges of an element differed by 0.01 e in the median, and by about 0.3 e at most, in perchlorates, where our DFT code's match a calculation with all the electrons."}, "notes": ["Sites are numbered by element in the order of the structure's list, and are given only where an element's atoms differ by 0.05 e or more.", "A Bader charge is not an oxidation state: in a salt it's usually smaller, and in an alloy it also counts how the atoms share the space.", "Our own script averages the atoms' charges, and gives any maximum of the density on a bond between two like atoms of a non-metal or metalloid to those atoms.", "Electrons between the atoms, as in an electride, count as an atom's unless the density has a maximum there."], "caution": "The crystal's structure or ground state is in some doubt; see the notes after the results.", "values": {"mean_charges_e": {"Ag": -0.18, "Zn": 0.23, "In": 0.31}, "charges_of_unlike_sites_e": {"Ag1": -0.19, "Ag2": -0.2, "Ag3": -0.14}, "mean_basin_volumes_Å3": {"Ag": 18.3, "Zn": 13.9, "In": 19.2}}, "structure": {"cell": {"a": 5.481, "b": 6.464, "c": 5.445, "alpha": 107.07, "beta": 85.08, "gamma": 107.05}, "sites": [["Ag", "2i", 0.1831, 0.3855, 0.3687], ["Ag", "2i", 0.1815, 0.8885, 0.3636], ["Ag", "2i", 0.373, 0.7943, 0.7999], ["Zn", "1a", 0, 0, 0], ["Zn", "1c", 0, 0.5, 0], ["In", "2i", 0.395, 0.2851, 0.7736]], "relaxed_in": "r²SCAN", "starting_structure": "a calculated one from the Alexandria database"}, "ground_state": {"method": "r²SCAN", "program": "our DFT code", "energy_above_hull_meV_per_atom": 40, "magnetic_order": "none"}, "notes_on_the_results": {"notes": ["The remaining notes are on the crystal's structure and ground state.", "The crystal's relaxation moved far from the starting structure."]}, "run_times": {"this_property": ["Our DFT code, r²SCAN single point with Bader charges (10 atoms, 486 k-points): 12 s on 16 vCPUs (AMD EPYC)."]}}